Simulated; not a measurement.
{"formula": "MoSi2", "space_group": "P6_222", "property": "a dopant's or impurity's charge states, levels and formation energy", "of": {"defect": "P on Si's site"}, "series": ["Guests on Si's site in MoSi2 (P6_222)", "P on Si's site in different crystals"], "results": {"r²SCAN": {"method": {"name": "r²SCAN supercell at one k-point, searched from several starting structures in PBEsol, corrected for its size, and set against HSE06's band edges, with the energies of the states that are stable or nearly so from a larger supercell of 162 atoms at four k-points", "program": "VASP 6.6.1 for the supercells and the alignment of the band edges, and our DFT code for the host's permittivities, gap in HSE06 and competing phases, with our own scripts for the search, the relaxations and the size correction", "known_error": "As it's run here, 16 levels of single donors were 0.12 eV from measured ones on average, or 39% of their mean depth. It gave no value for 4 more, which may be the harder ones. For impurities of all sorts it missed our pass mark in Ge, since it lacked over a fifth of the levels and it often mistook the change from one guest to another: 29 levels were 24% of the gap off on average, and mostly too high. The tests of the method as it's run here weren't blind: the calculation, and our rules for which values count, were refined after results on those cases had been seen, though nothing was fitted to them. With earlier builds and no larger supercell, a blind test missed our pass mark on 20 donors, whose depths were 0.15 eV from measured ones on average (75% of the mean depth). Formation energies were checked only for 8 interstitial 3d metals in Si, and were 0.43 eV (16%) from measured ones on average, and mostly too low.", "formation_energies": "They are VASP's, all lowered by 0.01 eV, which is our DFT code's difference from it on single points at a charge of +1, each with its own elements. That is because VASP's PAW files here are lighter."}, "values": {"host_band_gap_in_HSE06_eV": 0.54, "stable_charges": [1, 0], "further_charges_may_be_stable": true, "transition_levels": [{"charges": "+1/0", "rests_on": "a hydrogen-like model with r²SCAN's band mass", "above_valence_band_eV": 0.54, "below_conduction_band_eV": 0.0, "kind": "shallow donor"}], "formation_energy_with_fermi_level_at_valence_band_top_eV": {"+1": 0.85, "0": 1.38}, "formation_energy_with_fermi_level_in_mid_gap_eV": 1.12, "growth_for_these_energies": {"favours_the_defect": "most", "chemical_potentials_from_elements_at_0_K_eV": {"P": -0.27, "Si": -0.09}, "in_equilibrium_with": ["solid SiP from the Materials Project", "solid MoP from the Materials Project"]}}, "bader_charges": {"method": "Bader's partition of r²SCAN's density in our DFT code, on VASP's structures and spins, in units of e. They are usually much smaller than formal charges.", "doubt": "For this defect, or for many in silicon, our DFT code warned of the partition, or left some electrons in basins without a nucleus. So all these charges may be far off.", "by_the_cell's_charge": {"+1": {"guest": -0.78, "atom_that_it_replaces": -0.09, "nearest_neighbours": [{"element": "Mo", "count": 5, "mean_charge": 0.27, "in_the_perfect_crystal": 0.18}, {"element": "Si", "count": 5, "mean_charge": -0.01, "in_the_perfect_crystal": -0.09}]}}}, "second_code": {"method": "Our DFT code repeated the stable states in r²SCAN as single points on VASP's structures and spins, with its own PAW files and its own energies of the elements. It then searched each for a lower electronic state, with the spin free and the atoms held. The structures, the band edges, any change in a larger supercell and any hydrogen-like estimate are taken from the first calculation, so those aren't checked.", "formation_energy_from_the_elements_in_mid_gap": {"VASP_eV": 0.94, "dft_eV": 0.93, "difference_as_percent": -0.7}, "search_by_charge": {"+1": "It found no state more than 0.05 eV lower."}}}, "HSE06": {"method": {"name": "HSE06 supercell at one k-point, with the atoms relaxed from where r²SCAN left them after a search in PBEsol, and corrected for its size, with r²SCAN's changes of energy in a larger supercell of 162 atoms at four k-points", "program": "Our DFT code, after the semilocal runs in VASP 6.6.1, with our own scripts for the search, the relaxations and the size correction", "known_error": "As it's run here, 19 levels of single donors were 0.10 eV from measured ones on average, or 32% of their mean depth. It gave no value for 1 more, which may be the harder ones. For impurities of all sorts it missed our pass mark in Ge, since it lacked over a fifth of the levels and it often mistook the change from one guest to another: 30 levels were 24% of the gap off on average, and mostly too high. The tests of the method as it's run here weren't blind: the calculation, and our rules for which values count, were refined after results on those cases had been seen, though nothing was fitted to them. With an earlier build of VASP, no larger supercell and the atoms held, a blind test missed our pass mark on 20 donors, whose depths were 0.13 eV from measured ones on average (59% of the mean depth)."}, "values": {"host_band_gap_eV": 0.54, "stable_charges": [1, 0], "further_charges_may_be_stable": true, "transition_levels": [{"charges": "+1/0", "rests_on": "a hydrogen-like model with r²SCAN's band mass", "above_valence_band_eV": 0.54, "below_conduction_band_eV": 0.0, "kind": "shallow donor"}]}}, "DD-RSH-CAM": {"method": {"name": "DD-RSH-CAM supercell at one k-point, with the atoms relaxed from where r²SCAN left them after a search in PBEsol, and corrected for its size, with r²SCAN's changes of energy in a larger supercell of 162 atoms at four k-points", "program": "Our DFT code, after the semilocal runs in VASP 6.6.1, with our own scripts for the search, the relaxations and the size correction", "known_error": "As it's run here, 20 levels of single donors were 0.15 eV from measured ones on average, or 50% of their mean depth, and mostly too deep. For impurities of all sorts it missed our pass mark in Ge, since it lacked over a fifth of the levels and it often mistook the change from one guest to another: 30 levels were 23% of the gap off on average, and mostly too high. The tests of the method as it's run here weren't blind: the calculation, and our rules for which values count, were refined after results on those cases had been seen, though nothing was fitted to them. With an earlier build of VASP, no larger supercell and the atoms held, a blind test missed our pass mark on 17 donors, whose depths were 0.19 eV from measured ones on average (79% of the mean depth)."}, "values": {"host_band_gap_eV": 0.36, "stable_charges": [1, 0], "further_charges_may_be_stable": true, "transition_levels": [{"charges": "+1/0", "rests_on": "a hydrogen-like model with r²SCAN's band mass", "above_valence_band_eV": 0.36, "below_conduction_band_eV": 0.0, "kind": "shallow donor"}]}}}, "agreement": "The functionals r²SCAN, HSE06 and DD-RSH-CAM agree that this defect can turn positive (a donor level), and that it is stable at a charge of +1 and 0. A level counts here however deep it is, and needn't dope the crystal. Further charges may be stable in each. The one level that can be compared is (+1/0): r²SCAN, HSE06 and DD-RSH-CAM make it shallow by the same hydrogen-like model, and differ by under 1% of the gap. These results aren't independent: the hybrids start from r²SCAN's structures and spins, or from each other's, and try no other charge, and r²SCAN takes HSE06's band edges.", "formation_energy_from_the_elements_in_mid_gap": {"about": "The guest comes from its element at 0 K, and any atom that it replaces returns to its own, so no compound limits their chemical potentials. The Fermi level is in the middle of HSE06's gap, and each method has its own lowest charge there. The elements have r²SCAN's structures and magnetic orders in each method, but for weak moments and moves worth under 0.05 eV, and any change that r²SCAN found in a larger supercell is added in each. Unless it's noted otherwise, the r²SCAN and rev-vdW-DF2 values are VASP's, shifted by our DFT code's difference from it on single points in r²SCAN. The HSE06 value comes from the same code and supercells as its levels, with no dispersion forces. The rev-vdW-DF2 value comes from single points in VASP on r²SCAN's structures and spins, at each charge within 0.5 eV of the lowest in r²SCAN. HSE06's and rev-vdW-DF2's formation energies haven't been checked against measurements.", "r²SCAN": {"program": "VASP, shifted towards our DFT code", "charge": 1, "energy_eV": 0.93}, "HSE06": {"program": "our DFT code", "charge": 1, "energy_eV": 0.98, "by_charge_with_fermi_level_at_valence_band_top_eV": {"+1": 0.72}}, "rev-vdW-DF2": {"program": "VASP, shifted towards our DFT code", "charge": 1, "energy_eV": 0.87}, "agreement": {"on_the_sign": "they agree", "spread_eV": 0.11, "spread_as_percent_of_the_mean_size": 12}}, "explaining_quantities": {"about": "These are for the first supercell, and the charges that came out stable, except those whose energy is only an estimate. Each functional relaxes from the last one's structure, and stops once it's predicted to gain under 8 meV more (16 in r²SCAN, after its first step), so distances may be a few hundredths of an Å off its own minimum, or still the last one's. One k-point can split bonds that should be equal, by as much as 6% for a soft centre in a narrow gap, and so a splitting of that size doesn't show a real distortion. A guest's move off its site may be false too. Orbitals are Kohn–Sham ones at the supercell's one k-point, which misses the band edges, and count from that functional's own valence-band top with no correction for the cell's charge, so they aren't transition levels. The nearest atoms needn't all be bonded.", "host_band_edges_on_r²SCAN's_structure_with_the_mean_potentials_aligned": {"r²SCAN": {"valence_band_top_eV": 0.0, "conduction_band_bottom_eV": 0.16}, "HSE06": {"valence_band_top_eV": -0.21, "conduction_band_bottom_eV": 0.32}}, "host_static_permittivity_in_r²SCAN_principal_values": [47.0, 55.0, 55.0], "r²SCAN": {"moments_and_shares": "within VASP's atomic spheres", "nearest_atoms_of_the_replaced_atom_Å": {"Si": [2.54, 2.56, 2.6, 2.66, 2.68, 3.14, 3.15], "Mo": [2.56, 2.57, 2.63, 2.64, 2.67]}, "by_charge": {"+1": {"no_atom_moved_in_this_functional": true, "nearest_atoms_Å": {"Mo": [2.52, 2.54, 2.59, 2.61, 2.65], "Si": [2.56, 2.59, 2.61, 2.68, 2.72, 3.15, 3.16]}, "guest_off_its_site_Å": 0.01, "largest_move_of_a_host_atom_Å": 0.04, "the_cell's_moment_μB": 0, "highest_filled_orbital": {"eV": -0.35, "percent_on_the_guest": 0}, "lowest_empty_orbital": {"eV": 0.48, "percent_on_the_guest": 3}}}}, "HSE06": {"moments_and_shares": "Hirshfeld's and Voronoi's, in our DFT code", "nearest_atoms_of_the_replaced_atom_Å": {"Si": [2.54, 2.56, 2.6, 2.66, 2.68, 3.14, 3.15], "Mo": [2.56, 2.57, 2.63, 2.64, 2.67]}, "by_charge": {"+1": {"no_atom_moved_in_this_functional": true, "nearest_atoms_Å": {"Mo": [2.52, 2.54, 2.59, 2.61, 2.65], "Si": [2.56, 2.59, 2.61, 2.68, 2.72, 3.15, 3.16]}, "guest_off_its_site_Å": 0.01, "largest_move_of_a_host_atom_Å": 0.04, "the_cell's_moment_μB": 0, "highest_filled_orbital": {"eV": -0.37, "percent_on_the_guest": 1}, "lowest_empty_orbital": {"eV": 0.85, "percent_on_the_guest": 3}}}}, "DD-RSH-CAM": {"moments_and_shares": "Hirshfeld's and Voronoi's, in our DFT code", "nearest_atoms_of_the_replaced_atom_Å": {"Si": [2.54, 2.56, 2.6, 2.66, 2.68, 3.14, 3.15], "Mo": [2.56, 2.57, 2.63, 2.64, 2.67]}, "by_charge": {"+1": {"no_atom_moved_in_this_functional": true, "nearest_atoms_Å": {"Mo": [2.52, 2.54, 2.59, 2.61, 2.65], "Si": [2.56, 2.59, 2.61, 2.68, 2.72, 3.15, 3.16]}, "guest_off_its_site_Å": 0.01, "largest_move_of_a_host_atom_Å": 0.04, "the_cell's_moment_μB": 0, "highest_filled_orbital": {"eV": -0.37, "percent_on_the_guest": 1}, "lowest_empty_orbital": {"eV": 0.66, "percent_on_the_guest": 4}}}}}, "structure": {"host": {"relaxed_in": "r²SCAN", "relaxed_by": "our DFT code", "cell": {"a": 4.584, "c": 6.577}, "sites": [["Mo", "3c", 0.5, 0, 0], ["Si", "6i", 0.1639, 0.3278, 0]], "starting_structure": "a calculated one from the Materials Project"}, "defect_in_r²SCAN": {"supercell_vectors_Å": [[0.0, -7.94, -6.577], [0.0, -7.94, 6.577], [-9.168, 0.0, -6.577]], "the_16_nearest_atoms_from_the_guest_by_charge_Å": {"+1": [["Mo", 1.11, 0.68, 2.15], ["Mo", -1.15, 0.68, -2.16], ["Si", 1.12, -0.65, -2.22], ["Mo", 2.25, -1.28, 0.01], ["Si", -1.16, -0.65, 2.22], ["Mo", -2.28, -1.27, 0.01], ["Si", -0.02, -2.61, 0.0], ["Mo", -0.02, 2.65, 0.01], ["Si", 2.29, 1.39, 0.0], ["Si", -2.34, 1.39, 0.01], ["Si", 1.11, -1.95, 2.21], ["Si", -1.15, -1.95, -2.2], ["Si", 1.16, 2.03, -2.2], ["Si", -1.19, 2.03, 2.21], ["Mo", 1.13, -3.27, -2.19], ["Mo", -1.17, -3.27, 2.19]]}}}, "notes": {"on all the methods": ["Charges from +1 to −1 were calculated, in a supercell of 72 atoms whose images lie 10.3 Å apart. There, at one mean-value k-point, away from Γ, VASP relaxed 19 defect structures with PBEsol, and then, with r²SCAN, the best at each charge that the defect held. A relaxation stops, often at its first step in the second functional, once it is predicted to gain under 4 meV more in the first or 8 meV in the second (16 after its first step), and that gain is counted. One that runs out of steps may have up to 50 meV left. The size correction (after Kumagai and Oba) uses a static permittivity of 47 to 55 by axis. That permittivity may not be converged. Of the structures in PBEsol, 4 began from random distortions, at a charge of +1. Where PBEsol left other forms near the best there, the lowest few were relaxed in r²SCAN too. That stage found no clearly lower state that is counted.", "At a charge of +1, it has 5 Mo at 2.52 to 2.65 Å and 5 Si at 2.56 to 2.72 Å, where Si had 5 Si at 2.55 to 2.67 Å and 5 Mo at 2.57 to 2.67 Å.", "At a charge of −1 the extra electrons spread widely from each of the search's usual starting structures that settled in PBEsol, whose conduction band lies too low. So four distorted starting structures were relaxed again at a k-point where that band lies 0.08 eV higher. None gave a settled structure with those electrons localised in the gap. A DX centre isn't ruled out.", "Only the nearest neighbours are listed, so longer bonds may be left out.", "Every value leaves out spin–orbit coupling, which in r²SCAN hardly changes the host's gap.", "The host was relaxed with its symmetry kept. On a coarser k-mesh that both codes took, VASP's gap with the supercell's PAW files differs from our DFT code's in HSE06 by +0.002 eV (+0.4%), and in DD-RSH-CAM by −0.005 eV (−1.4%).", "DD-RSH-CAM's share of exact exchange comes from the electronic permittivity in r²SCAN, and wasn't made self-consistent. Fitted to the screening in the random-phase approximation on r²SCAN's bands, its inverse range is 1.50 Å⁻¹.", "The search can still miss a lower structure. In 91 settled defects of a random sample, twelve further random starting structures at each charge that they held lowered the least energy at some Fermi level by over 0.1 eV in 11, in r²SCAN's first supercell. The median of those falls was 0.4 eV (17% of the gap), and the largest 1.9 eV. Counting unstable charges too, 27 of 424 states fell by over 0.1 eV. This record's values include no such further random structures.", "To scale any error here, 0.1 eV is 19% of this crystal's gap in HSE06. The tests and other runs of ours that the methods' notes cite mostly used earlier builds of the programs."], "on r²SCAN": ["Aligned by the mean electrostatic potential, HSE06's valence-band top lies 0.21 eV below r²SCAN's, and its conduction-band bottom 0.16 eV above r²SCAN's, whose gap is 0.16 eV with the supercell's settings. Unless it is said below, a deep level stays put while those edges move, so its depth changes by that edge's shift.", "With r²SCAN, VASP also relaxed the states that are stable or nearly so in a larger supercell, of 162 atoms whose images lie 13.2 Å apart, and corrected them likewise. That changed their energies by −0.01 eV at +1. In that cell they and the perfect crystal were last relaxed with four k-points in place of one, which by itself changed their energies by up to 0.01 eV. The results include those changes, while the structures are the first cell's. Any other charge takes the change of the nearest one that was repeated. Counting from the valence-band top, the first cell alone gave (+1/0) shallow, under 0.01 eV from the conduction-band bottom by a hydrogen-like model.", "The level (+1/0) is shallow: no deeper state of its electron was found by a search that began in PBEsol, and a hydrogen-like model with a calculated band mass of 0.42 free-electron masses binds it by under 0.01 eV.", "The chemical potentials rest on energies at 0 K in r²SCAN, by our DFT code, of the elements, the host and any competing phases, each relaxed within its symmetry and searched for lower magnetic states in small cells. Those phases were picked from lists of known and predicted crystals by earlier calculations and learned potentials' estimates, so one may have been missed. Unmeasured cells that seem to be only the host with a little of the guest weren't counted."], "on HSE06": ["Our DFT code then relaxed the perfect cell and two of the defect's structures in HSE06, on the same lattice. The perfect cell's atoms hardly moved. The valence-band top and the gap of 0.54 eV are HSE06's by our DFT code for the crystal's own cell, whose atoms were relaxed likewise, but on a k-mesh and with its symmetry kept. That hardly changed the gap.", "At each structure's end our DFT code searched for a lower electronic state, with the net spin free. The atoms were held in that search, so it can miss a state that is lower only once they have moved. For the states that count it found none more than 0.03 eV lower.", "With r²SCAN, VASP also relaxed the states that are stable or nearly so in a larger supercell, of 162 atoms whose images lie 13.2 Å apart, and corrected them likewise. That changed their energies by −0.01 eV at +1. In that cell they and the perfect crystal were last relaxed with four k-points in place of one, which by itself changed their energies by up to 0.01 eV. HSE06 wasn't run in that cell, and its energies at those charges are given the same changes. Any other charge takes the change of the nearest one that was repeated.", "As the Fermi level rises through the gap, the defect's charge goes from +1 to 0. (+1/0) is shallow: no deeper state of its electron was found, and a hydrogen-like model with a calculated band mass of 0.42 free-electron masses binds it by under 0.01 eV. No negative state was found to be stable in the gap.", "Counting from the valence-band top, the study from r²SCAN's energies, in the same gap, has (+1/0) shallow, under 0.01 eV from the conduction-band bottom by a hydrogen-like model.", "In HSE06 some of the charge is in a band at a charge of 0, so that state is left out.", "The defect's own relaxation in HSE06 gained 0.00 eV at +1.", "These further numbers aren't settled. A state at a charge of 0 isn't counted, since some of the charge is in a band. If it is counted, then by HSE06's own states, at +1 and 0, (+1/0) lies 0.12 eV inside the conduction band. The energy of so spread an electron depends on the cell. At its one k-point, the perfect crystal's lowest empty level lies 0.42 eV above the conduction-band bottom, and the electron gains up to 0.14 eV by exchange with itself.", "A shallow level's depth isn't the hybrid's own, since the model takes the mass and permittivity that the study in r²SCAN used."], "on DD-RSH-CAM": ["Our DFT code then relaxed the perfect cell and two of the defect's structures in DD-RSH-CAM, on the same lattice. The perfect cell's atoms hardly moved. The valence-band top and the gap of 0.36 eV are DD-RSH-CAM's by our DFT code for the crystal's own cell, whose atoms were relaxed likewise, but on a k-mesh and with its symmetry kept. That hardly changed the gap. DD-RSH-CAM's share of exact exchange falls from 100% at short range to 4% at long range, which is the inverse of the crystal's electronic permittivity, and is half way between at 0.3 Å. Where a band edge is made of d levels whose shell isn't full, DD-RSH-CAM's gap can be far too wide: by 1 to 3 eV in the monoxides from MnO to NiO (Liu et al., 2020, J. Phys.: Condens. Matter 32, 015502). In our tests it is 0.7 eV too wide in TiO₂, whose shell is empty, and in LiCoO₂, whose cobalt has no moment, it is 6.5 eV where HSE06 gives 4.2.", "At each structure's end our DFT code searched for a lower electronic state, with the net spin free. The atoms were held in that search, so it can miss a state that is lower only once they have moved. For the states that count it found none more than 0.03 eV lower.", "With r²SCAN, VASP also relaxed the states that are stable or nearly so in a larger supercell, of 162 atoms whose images lie 13.2 Å apart, and corrected them likewise. That changed their energies by −0.01 eV at +1. In that cell they and the perfect crystal were last relaxed with four k-points in place of one, which by itself changed their energies by up to 0.01 eV. DD-RSH-CAM wasn't run in that cell, and its energies at those charges are given the same changes. Any other charge takes the change of the nearest one that was repeated.", "As the Fermi level rises through the gap, the defect's charge goes from +1 to 0. (+1/0) is shallow: no deeper state of its electron was found, and a hydrogen-like model with a calculated band mass of 0.42 free-electron masses binds it by under 0.01 eV. No negative state was found to be stable in the gap.", "Counting from the valence-band top, the study from r²SCAN's energies, in HSE06's gap of 0.5 eV, has (+1/0) shallow, under 0.01 eV from the conduction-band bottom by a hydrogen-like model.", "In DD-RSH-CAM some of the charge is in a band at a charge of 0, so that state is left out.", "The defect's own relaxation in DD-RSH-CAM gained 0.00 eV at +1.", "These further numbers aren't settled. A state at a charge of 0 isn't counted, since some of the charge is in a band. If it is counted, then by DD-RSH-CAM's own states, at +1 and 0, (+1/0) lies 0.15 eV inside the conduction band. The energy of so spread an electron depends on the cell. At its one k-point, the perfect crystal's lowest empty level lies 0.40 eV above the conduction-band bottom, and the electron gains up to 0.08 eV by exchange with itself.", "A shallow level's depth isn't the hybrid's own, since the model takes the mass and permittivity that the study in r²SCAN used."]}, "run_times": ["HSE06 single point, with a search for lower states, in our DFT code (72 atoms): 204 s on 8 vCPUs (AMD EPYC).", "HSE06 relaxation, with a search for lower states, in our DFT code, 3 runs (72 atoms): 83 to 803 s each on 8 vCPUs (AMD EPYC, Intel Xeon).", "HSE06 band edges of the host in our DFT code, 2 runs (9 atoms): 5 to 23 s each on 16 vCPUs (AMD EPYC, Intel Xeon).", "HSE06 relaxation of the host's own cell in our DFT code (9 atoms): 14 s on 8 vCPUs (AMD EPYC).", "DD-RSH-CAM single point, with a search for lower states, in our DFT code (72 atoms): 238 s on 8 vCPUs (AMD EPYC).", "DD-RSH-CAM relaxation, with a search for lower states, in our DFT code, 3 runs (72 atoms): 83 to 956 s each on 8 vCPUs (AMD EPYC, Intel Xeon).", "DD-RSH-CAM band edges of the host in our DFT code (9 atoms): 10 s on 16 vCPUs (AMD EPYC).", "DD-RSH-CAM relaxation of the host's own cell in our DFT code (9 atoms): 30 s on 8 vCPUs (Intel Xeon).", "DD-RSH-CAM band edges of the host in our DFT code (9 atoms): 13 s on 8 vCPUs (AMD EPYC).", "HSE06 single point of a reference in our DFT code, 2 runs (2 to 4 atoms): 7 to 9 s each on 8 vCPUs (AMD EPYC).", "r²SCAN single point, with a search for lower states, in our DFT code, 2 runs (72 atoms): 38 s each on 8 vCPUs (AMD EPYC).", "r²SCAN single point of a reference in our DFT code, 2 runs (2 to 4 atoms): 3 to 4 s each on 8 vCPUs (AMD EPYC)."]}